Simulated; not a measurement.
{"formula": "Cs5Rb3F8", "space_group": "R-3m", "property": "electric field gradients and quadrupole couplings", "method": {"name": "r²SCAN", "program": "dft", "known_error": "In our tests on 74 crystals, 83 quadrupole couplings of various elements lay typically 10% from the measured ones, and within 25% four times in five, though small ones can be far off."}, "notes": ["The gradients are for atoms at rest. Vzz is the tensor's principal value of largest size. A coupling is the size of eQVzz/h, for the isotope's tabulated quadrupole moment Q (Stone, IAEA, INDC(NDS)-0833, 2021). A site's number counts its element's sites in the structure's order.", "The remaining notes are on the crystal's structure and ground state.", "The gap of a halide in r²SCAN is typically 25 to 35% too narrow, by our tests."], "caution": "Some of these results are doubtful; see the notes after them.", "values": {"sites": {"Cs1": {"Vzz_1e21_V_per_m2": 4.11, "asymmetry": 0.0, "isotope": "133Cs", "quadrupole_coupling_size_MHz": 0.341, "highest_NQR_line_MHz": 0.073}, "Cs2": {"Vzz_1e21_V_per_m2": -4.41, "asymmetry": 0.0, "isotope": "133Cs", "quadrupole_coupling_size_MHz": 0.366, "highest_NQR_line_MHz": 0.078}, "Cs3": {"Vzz_1e21_V_per_m2": -2.7, "asymmetry": 0.93, "isotope": "133Cs", "quadrupole_coupling_size_MHz": 0.224, "highest_NQR_line_MHz": 0.043}, "Rb": {"Vzz_1e21_V_per_m2": 1.48, "asymmetry": 0.94, "Vzz_axis": "at 63° to its shortest bond (to F)", "isotope": "87Rb", "quadrupole_coupling_size_MHz": 4.77, "highest_NQR_line_MHz": 2.71}, "F1": {"Vzz_1e21_V_per_m2": -0.041, "asymmetry": 0.0}, "F2": {"Vzz_1e21_V_per_m2": -0.74, "asymmetry": 0.06}}}, "structure": {"cell": {"a": 8.305, "c": 20.379}, "sites": [["Cs", "3a", 0, 0, 0], ["Cs", "3b", 0, 0, 0.5], ["Cs", "9d", 0.5, 0, 0.5], ["Rb", "9e", 0.5, 0, 0], ["F", "6c", 0, 0, 0.2552], ["F", "18h", 0.1628, 0.8372, 0.5872]], "relaxed_in": "r²SCAN", "starting_structure": "a calculated one from the Alexandria database"}, "ground_state": {"method": "r²SCAN", "program": "dft", "energy_above_hull_meV_per_atom": 8, "magnetic_order": "none"}, "notes_on_the_results": {"notes": ["Where the asymmetry is near 1, Vzz's sign and axis say little."]}, "run_times": {"this_property": ["r²SCAN single point with electric field gradients (16 atoms, 98 k-points): 15 s on 4 vCPUs (Intel Xeon)."]}}